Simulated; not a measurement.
{"formula": "BaRhAl4", "space_group": "Pmma", "property": "orbital make-up of the electronic states", "method": {"name": "r²SCAN, with Löwdin's projections of the states", "program": "our DFT code", "known_error": "In our tests on 61 crystals, our DFT code and VASP agreed within 0.05 eV on a centre and 1 point on a share nine times in ten, but another choice of orbitals often changes a share by 10 to 60% of itself, and typically moves a centre by 0.1 eV, or by 0.3 for an early metal's d and 0.7 for a metal's p."}, "notes": ["Our DFT code projects the states on free atoms' orbitals, made orthogonal by Löwdin's method, and our own script averages over energy, so counts and shares are approximate.", "A shell's centre is the mean energy of the middle 80% of its filled states, over all its element's atoms, and its marks are the means around their 10% and 90% points. Its count includes its share of the bonds, so a formally empty shell has one too.", "Energies are from the Fermi level, and states are counted down to −12 eV, or −17 for Ba 5p and Al 3p. A shell may have gaps between its marks, so its centre is a mean and needn't be a level. Weight in a distant band can pull a mark far out, and the centre too.", "Densities of states are of both spins, and are converged to about 5%, except beside narrow peaks and in dips. Those at the Fermi level are averaged over about 0.1 eV, so beside a steep edge they take in its tail.", "The rest of the states lies in shells that aren't named, such as most elements' outer s, or in no orbital, as between the atoms. Most metals' empty p shells aren't projected on, so their neighbours' counts and shares take in part of that weight.", "The empty d shell of Ba is projected on for the shares, and not for the counts.", "The d shell of Ba is wide enough to take in part of the neighbours' states, so its weight at the Fermi level can be too high.", "These states are calculated without spin–orbit coupling, which would split Ba 5p."], "structure": {"cell": {"a": 7.948, "b": 4.148, "c": 7.856}, "sites": [["Ba", "2e", 0.25, 0, 0.4061], ["Rh", "2e", 0.25, 0, 0.8374], ["Al", "2a", 0, 0, 0], ["Al", "2f", 0.25, 0.5, 0.0577], ["Al", "4j", 0.0707, 0.5, 0.757]], "relaxed_in": "r²SCAN", "starting_structure": "a calculated one from the Alexandria database"}, "values": {"filled_shells": {"Ba 5p": {"electrons_per_atom": 5.9, "centre_eV": -13.54, "lower_mark_eV": -13.8, "upper_mark_eV": -12.8}, "Rh 4d": {"electrons_per_atom": 8.5, "centre_eV": -3.18, "lower_mark_eV": -4.9, "upper_mark_eV": -1.4}, "Al 3p": {"electrons_per_atom": 2.3, "centre_eV": -3.04, "lower_mark_eV": -7.6, "upper_mark_eV": -0.5}}, "states_at_the_fermi_level_per_eV_per_atom": 0.32, "mean_states_per_eV_per_atom_in_ranges_from_the_fermi_level": {"−1.5 to 0 eV": 0.53, "−0.3 to 0 eV": 0.45, "0 to 0.3 eV": 0.25, "0 to 1.5 eV": 0.29}, "shares_at_the_fermi_level_percent": {"Al 3p": 55, "Ba 5d": 21, "Rh 4d": 14, "the rest": 11}, "states_at_the_fermi_level_per_eV_per_atom_of_its_element": {"Ba 5d": 0.4, "Rh 4d": 0.26, "Al 3p": 0.27}}, "ground_state": {"method": "r²SCAN", "program": "our DFT code", "energy_above_hull_meV_per_atom": 14, "magnetic_order": "none"}, "notes_on_the_results": {"notes": ["Within 1.5 eV of the Fermi level the density of states, per eV and atom and averaged over about 0.1 eV, is highest (0.63) at −1.35 eV. It stays above half of that from −2.12 to +0.03 eV, which reaches beyond those 1.5 eV. Within 1.5 eV of the Fermi level it is lowest (0.23) at +0.25 eV."]}, "run_times": {"this_property": ["Our DFT code, r²SCAN single point with density of states, 2 runs (12 atoms, 225 k-points, 1,296-point k-mesh for the density of states): 23 to 31 s each on 16 vCPUs (AMD EPYC).", "Of these, the runs added for the analysis of the shells (methods run: r²SCAN) used 6.1 vCPU-minutes.", "Of these, the runs added for the analysis of the Fermi level (methods run: r²SCAN) used 8.3 vCPU-minutes.", "A calculation may also rest on runs that weren't added for it."]}}